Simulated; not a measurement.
{"formula": "Zr5RhZn4", "space_group": "P4/mmm", "property": "electric field gradients and quadrupole couplings", "method": {"name": "r²SCAN", "program": "dft", "known_error": "In our tests on 74 crystals, 83 quadrupole couplings of various elements lay typically 10% from the measured ones, and within 25% four times in five, though small ones can be far off."}, "notes": ["The gradients are for atoms at rest. Vzz is the tensor's principal value of largest size. A coupling is the size of eQVzz/h, for the isotope's tabulated quadrupole moment Q (Stone, IAEA, INDC(NDS)-0833, 2021). A site's number counts its element's sites in the structure's order."], "caution": "Some of these results are doubtful; see the notes after them.", "values": {"sites": {"Zr1": {"Vzz_1e21_V_per_m2": -0.65, "asymmetry": 0.0, "isotope": "91Zr", "quadrupole_coupling_size_MHz": 2.78, "highest_NQR_line_MHz": 0.833}, "Zr2": {"Vzz_1e21_V_per_m2": -0.64, "asymmetry": 0.0, "isotope": "91Zr", "quadrupole_coupling_size_MHz": 2.72, "highest_NQR_line_MHz": 0.817}, "Zr3": {"Vzz_1e21_V_per_m2": 0.35, "asymmetry": 0.0, "isotope": "91Zr", "quadrupole_coupling_size_MHz": 1.49, "highest_NQR_line_MHz": 0.446}, "Rh": {"Vzz_1e21_V_per_m2": -6.25, "asymmetry": 0.0}, "Zn1": {"Vzz_1e21_V_per_m2": 0.31, "asymmetry": 0.0, "Vzz_axis": "along c", "isotope": "67Zn", "quadrupole_coupling_size_MHz": 0.913, "highest_NQR_line_MHz": 0.274}, "Zn2": {"Vzz_1e21_V_per_m2": 0.78, "asymmetry": 0.0, "Vzz_axis": "along c", "isotope": "67Zn", "quadrupole_coupling_size_MHz": 2.29, "highest_NQR_line_MHz": 0.687}}}, "structure": {"cell": {"a": 3.334, "c": 16.378}, "sites": [["Zr", "1a", 0, 0, 0], ["Zr", "2g", 0, 0, 0.2018], ["Zr", "2g", 0, 0, 0.4035], ["Rh", "1d", 0.5, 0.5, 0.5], ["Zn", "2h", 0.5, 0.5, 0.1007], ["Zn", "2h", 0.5, 0.5, 0.3023]], "relaxed_in": "r²SCAN", "starting_structure": "a calculated one from the Alexandria database"}, "ground_state": {"method": "r²SCAN", "program": "dft", "energy_above_hull_meV_per_atom": 20, "magnetic_order": "none"}, "notes_on_the_results": {"notes": ["At Zr1, Zr2, Zr3 and Rh, a coarser mesh of k-points may change the gradient by up to a quarter, or by 0.04 × 10²¹ V/m² where it is small."]}, "run_times": {"this_property": ["r²SCAN single point with electric field gradients (10 atoms, 2,166 k-points): 19 s on 16 vCPUs (AMD EPYC).", "r²SCAN single point with electric field gradients (10 atoms, 1,024 k-points): 34 s on 4 vCPUs (AMD EPYC).", "Together these used 7.3 vCPU-minutes."]}}